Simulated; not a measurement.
{"formula": "Ba4Ru3O10", "space_group": "Cmce", "property": "the elastic constants, and the bulk, shear and Young's moduli", "method": {"name": "small strains, starting from the crystal as relaxed in revPBE", "program": "our DFT code", "run_in": "revPBE", "as_run": ["Our DFT code strained the relaxed crystal, in revPBE."], "in_general": "The cell is strained slightly along each independent direction, its atoms are relaxed, and the elastic constants are read from the stresses, in the ground state's own method and magnetic order. The moduli are Hill's means for a dense polycrystal at 0 K. They say how a perfect crystal gives at first, and nothing of when it yields or breaks. Our DFT code, VASP or ABINIT gives the forces and stresses, and our own scripts fit the constants to them. Outside our DFT code they also relax the atoms, and they correct VASP's stress for its cutoff."}, "notes": ["Our DFT code strained the relaxed crystal, in revPBE."], "structure": {"cell": {"a": 5.858, "b": 13.395, "c": 13.386}, "sites": [["Ba", "8f", 0, 0.0356, 0.3602], ["Ba", "8f", 0, 0.2399, 0.1113], ["Ru", "4a", 0, 0, 0], ["Ru", "8f", 0, 0.1232, 0.8498], ["O", "8e", 0.25, 0.3795, 0.25], ["O", "8f", 0, 0.0357, 0.1508], ["O", "8f", 0, 0.2316, 0.3517], ["O", "16g", 0.2276, 0.1102, 0.9627]], "relaxed_in": "revPBE", "starting_structure": "a calculated one from the Materials Project"}, "values": {"bulk_modulus_in_GPa": 88, "shear_modulus_in_GPa": 36, "Young's_modulus_in_GPa": 94}, "notes_on_the_results": {"notes": ["Elastic constants in GPa (atoms relaxed under strains of about 1%, x along a and y in the plane of a and b): C₁₁ = 149, C₁₂ = 67.7, C₁₃ = 54.1, C₂₂ = 154, C₂₃ = 69.7, C₃₃ = 117, C₄₄ = 44.2, C₅₅ = 29.0, C₆₆ = 32.3.", "A polycrystal, by Hill's mean: bulk modulus 88.2 GPa, shear modulus 35.7 GPa, Young's modulus 94.5 GPa, Poisson's ratio 0.32."]}, "run_times": {"this_calculation": ["Our DFT code, revPBE relaxation in a fixed cell for the elastic constants, 7 runs (34 atoms, 500 k-points, spin-polarised): from 9.7 min (3 steps) to 96 min (10 steps) on 16 vCPUs, summing to 6.4 h.", "Our DFT code, revPBE single point for the elastic constants (34 atoms, 500 k-points, spin-polarised): 3.4 min on 16 vCPUs (AMD EPYC).", "Together these used 104 vCPU-hours."]}}